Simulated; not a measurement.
{"material": "amorphous Al₈₄Hf₁₆ oxide", "family": "amorphous high-κ oxides", "design": {"base": "Al", "second": "Hf", "second_percent": 16, "third": null, "third_percent": 0, "fourth": null, "fourth_percent": 0, "nitrogen": 0}, "nominal_atomic_percent": {"Al": 32.56, "Hf": 6.2, "O": 61.24}, "method": "The learned potential PET-MAD-S 1.6 cooled 6 melts of about 98 atoms (starting temperature 3100 to 3500 K) at 68 to 77 K/ps, with its pressure corrected to DFT's, to 45% of their starting temperature, and then to 300 K in a few ps. r²SCAN+rVV10 then relaxed each glass's atoms and volume at 0 K. Springs kept the hot anions from pairing. So fast a quench leaves more disorder than a real glass has, and the composition may really crystallise or unmix. VASP then calculated the cells in r²SCAN+rVV10 at one k-point, without spin. A cell counts as relaxed if no force is over 0.15 eV/Å. A learned potential proposes how the ions follow a strain or a field, and directions in which it slides are pinned. That can leave one cell's modulus a fifth too high. The moduli are Voigt's averages, an upper bound. Neighbours are counted within 1.32 times the cation's usual distance to its three nearest anions, and their means are over the cations. The mean bond length averages each kind of bond's median. The formation energy is from the elements' crystals and molecules, whose runs had their own cutoff and k-meshes, with no correction. The electrons' responses are plain r²SCAN's. The spectrum is of independent electrons on a finer mesh, with the empty bands raised by HSE06's shift. Tauc's line is fitted where α is 30,000 to 200,000 per cm, and no gap is given where it ends well below the cells' lowest transitions. The index is at 633 nm, from ε∞ in a finite field, with that spectrum's dispersion.", "check_against_measurements": {"summary": "Against measurements on dense films and bulk glasses of oxides and oxynitrides, this method's mean error, and its root-mean-square error in a change, were: density 1% low and 5% (45 cases); Young's modulus 18% low and 21% (29 cases); index 1% high and 3% (34 cases); dielectric constant κ 3% low and 37% (76 cases); Tauc gap 13% low and 23% (31 cases, and 1 with no value). Over amorphous materials of all sorts, they were 1% high and 2% for 50 bond lengths, and 1% high and 13% for 53 coordination numbers. No formation energy or thermal conductivity was compared.", "properties": {"density": {"bar": "met", "least_change_taken_as_resolved": "12%"}, "Young's modulus": {"bar": "missed, with an error in a change of 21% (23% among films), against a bar of 11% and 64% for predicting no change", "least_change_taken_as_resolved": "26%"}, "refractive index": {"bar": "missed, with an error in a change of 4.1% among films, against a bar of 3.5% and 19% for predicting no change", "least_change_taken_as_resolved": "7%"}, "dielectric constant κ": {"bar": "missed, with an error in a change of 37% (45% among films), against a bar of 15% and 90% for predicting no change", "least_change_taken_as_resolved": "57%"}, "Tauc gap": {"bar": "missed, with an error in a change of 23%, against a bar of 9% and 39% for predicting no change", "least_change_taken_as_resolved": "26%"}, "mean bond length": {"bar": "missed, with an error in a change of 2.7% among films, against a bar of 2% and 22% for predicting no change", "least_change_taken_as_resolved": "4%"}, "mean coordination number": {"bar": "missed, with an error in a change of 13% (15% among films), against a bar of 10% and 69% for predicting no change", "least_change_taken_as_resolved": "17%"}}}, "density_g_per_cm3": {"mean": 4.442, "standard_error": 0.056, "cells": 6}, "youngs_modulus_gpa": {"mean": 159.453, "standard_error": 5.26, "cells": 6}, "refractive_index": {"mean": 1.749, "standard_error": 0.009, "cells": 4}, "static_dielectric_constant": {"mean": 9.718, "standard_error": 0.342, "cells": 4}, "tauc_gap_ev": {"mean": 6.019, "standard_error": 0.054, "cells": 4}, "mean_coordination": {"mean": 4.864, "standard_error": 0.04, "cells": 6}, "mean_bond_length_angstrom": {"mean": 1.868, "standard_error": 0.003, "cells": 6}, "formation_energy_ev_per_atom": {"mean": -3.317, "standard_error": 0.006, "cells": 6}, "reuss_lower_bound_on_youngs_modulus_gpa": 150.684, "neighbours": {"Al": {"O": {"number": 4.609, "median_distance_angstrom": 1.807}}, "Hf": {"O": {"number": 6.222, "median_distance_angstrom": 2.107}}, "O": {"Al": {"number": 2.458, "median_distance_angstrom": 1.807}, "Hf": {"number": 0.622, "median_distance_angstrom": 2.107}}}, "spectrum": {"note": "Near and below the gap it includes the defect states that so fast a quench leaves.", "photon_energy_ev": [5.0, 5.5, 6.0, 6.5, 7.0, 7.5, 8.0, 8.5, 9.0], "epsilon_2": [0.0, 0.004, 0.044, 0.147, 0.501, 1.081, 1.635, 1.905, 2.111]}, "notes_on_the_results": {"remarks": ["HSE06's highest filled and lowest empty levels at Γ, which may be a defect's, lie 5.24, 5.64, 5.56, 5.43 eV apart in the cells. It puts the six levels on each side of the gap 1.19 eV further apart, on average, than r²SCAN does.", "Tauc's line is fitted to the cells' mean r²SCAN spectrum of independent electrons, raised by that much, where α is 30,000 to 200,000 cm⁻¹. α first reaches 10,000 cm⁻¹ at 6.10 eV and 100,000 cm⁻¹ at 7.15 eV.", "The cells' own indices are 1.733, 1.750, 1.775, 1.740, and those cells' mean density is 4.418 g/cm³."]}, "run_times": ["melt and quench on the learned potential PET-MAD-S 1.6, 6 runs (98 atoms): 6,262 to 6,915 s each on 4 vCPUs (AMD EPYC).", "r²SCAN+rVV10 relaxation in VASP, 6 runs (98 atoms): 182 to 388 s each on 16 vCPUs (AMD EPYC, Intel Xeon).", "r²SCAN response to a field in VASP, 4 runs (98 atoms): 482 to 893 s each on 16 vCPUs (AMD EPYC).", "r²SCAN+rVV10 force constants in VASP, 4 runs (98 atoms): 388 to 671 s each on 16 vCPUs (AMD EPYC, Intel Xeon).", "r²SCAN+rVV10 elastic constants in VASP, 6 runs (98 atoms): 420 to 745 s each on 16 vCPUs (AMD EPYC, Intel Xeon).", "HSE06 levels in VASP, 4 runs (98 atoms): 98 to 168 s each on 16 vCPUs (AMD EPYC, Intel Xeon).", "r²SCAN optical spectrum in VASP, 4 runs (98 atoms): 250 to 460 s each on 16 vCPUs (AMD EPYC)."]}